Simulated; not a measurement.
{"formula": "Sc2MnGaC", "space_group": "P4/mmm", "property": "magnetic ground state among collinear orders", "method": {"name": "r²SCAN", "program": "dft", "known_error": "On metals of V to Ni other than oxides and halides in our tests, it told rightly whether a magnet has a net moment or is an antiferromagnet in 82 of 96, made strong magnets' net moments 14% too large on average, and gave moments to 13 of 22 that have no magnetic order. Its competing phases and elements may have used any of our builds. Put on one zero, their energies agreed within 0.13 meV per atom in nine of ten, but about one magnetic run in fifty ended in another state."}, "notes": ["The moments are spins alone, and a site's is that within a sphere whose radius is about 0.4 of its atom's shortest bond.", "Plain r²SCAN's moments in the antiferromagnetic metals that we tested were about right where the measured ones are large, but 1 to 2 μB too high where those are about 2 μB or less. Plain r²SCAN also gives moments, small or large, to many metals that have no magnetic order."], "caution": "Some of these results are doubtful; see the notes after them.", "values": {"magnetic_order": "antiferromagnetic", "kind_of_order_is_decided_in_this_method": true, "net_moment_μB_per_formula_unit": 0.0, "site_moments_μB": {"Mn": [2.99, -2.99], "Ga": [0.06, -0.06]}, "list_of_orders": [{"order": "the ground state's order (spins opposed in all of the Mn–Mn pairs at 3.94 Å and none at 4.49 Å)", "energy_meV_per_magnetic_atom": -338}, {"order": "spins opposed in all of the Mn–Mn pairs at 3.94 Å and half at 4.49 Å", "energy_meV_per_magnetic_atom": -195}, {"order": "spins opposed in all of the Mn–Mn pairs at 3.94 Å and all at 4.49 Å", "energy_meV_per_magnetic_atom": -184}, {"order": "parallel spins", "energy_meV_per_magnetic_atom": 0}]}, "structure": {"cell": {"a": 4.487, "c": 3.941}, "sites": [["Sc", "2e", 0, 0.5, 0.5], ["Mn", "1a", 0, 0, 0], ["Ga", "1c", 0.5, 0.5, 0], ["C", "1b", 0, 0, 0.5]], "relaxed_in": "r²SCAN", "starting_structure": "a calculated one from the Open Quantum Materials Database"}, "ground_state": {"method": "r²SCAN", "program": "dft", "energy_above_hull_meV_per_atom": 0}, "notes_on_the_results": {"notes": ["By their coarse meshes of k-points, the list's energies can be several meV off.", "Spins are opposed in all of the Mn–Mn pairs at 3.94 Å and in none at 4.49 Å. The spins form alternating (001) layers, 3.9 Å apart.", "This is the lowest state found from 20 collinear starts. The list's distances and energies, per Mn, are from rougher runs with fewer k-points, on one structure close to the final one. With the two compared states relaxed and with the full k-points, this state lies 297 meV per Mn below parallel spins. The list leaves out further states, from +31 up."]}}